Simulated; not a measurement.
{"formula": "Mg3Pd2Cu", "space_group": "P4/mmm", "property": "electric field gradients and quadrupole couplings", "method": {"name": "r²SCAN", "program": "our DFT code", "known_error": "In our tests on 74 crystals, 83 quadrupole couplings of various elements lay typically 10% from the measured ones, and within 25% four times in five, though small ones can be far off."}, "notes": ["The gradients are for atoms at rest. Vzz is the tensor's principal value of largest size. A coupling is the size of eQVzz/h, for the isotope's tabulated quadrupole moment Q (Stone, IAEA, INDC(NDS)-0833, 2021). A site's number counts its element's sites in the structure's order.", "The gradient at Pd is what is left of large parts that cancel. In our repeats of gradients over 0.3 × 10²¹ V/m² that passed our other checks, our DFT code's and VASP's sizes differed by over a quarter at 3 of 36 sites of Pd and 12 of 55 of Pt."], "caution": "Some of these results are doubtful; see the notes after them.", "structure": {"cell": {"a": 3.121, "c": 9.58}, "sites": [["Mg", "1a", 0, 0, 0], ["Mg", "2g", 0, 0, 0.3355], ["Pd", "2h", 0.5, 0.5, 0.169], ["Cu", "1d", 0.5, 0.5, 0.5]], "relaxed_in": "r²SCAN", "starting_structure": "a calculated one from the Alexandria database"}, "values": {"sites": {"Mg1": {"Vzz_1e21_V_per_m2": -0.26, "asymmetry": 0.0, "isotope": "25Mg", "quadrupole_coupling_size_MHz": 1.27, "highest_NQR_line_MHz": 0.381}, "Mg2": {"Vzz_1e21_V_per_m2": -0.13, "asymmetry": 0.0, "isotope": "25Mg", "quadrupole_coupling_size_MHz": 0.616, "highest_NQR_line_MHz": 0.185}, "Pd": {"Vzz_1e21_V_per_m2": 1.37, "asymmetry": 0.0, "isotope": "105Pd", "quadrupole_coupling_size_MHz": 21.9, "highest_NQR_line_MHz": 6.57}, "Cu": {"Vzz_1e21_V_per_m2": 0.07, "asymmetry": 0.0, "Vzz_axis": "along c", "isotope": "63Cu", "quadrupole_coupling_size_MHz": 0.378, "highest_NQR_line_MHz": 0.189}}}, "ground_state": {"method": "r²SCAN", "program": "our DFT code", "energy_above_hull_meV_per_atom": 25, "magnetic_order": "none"}, "notes_on_the_results": {"notes": ["At Cu, a coarser mesh of k-points changes the gradient by 43%.", "By Löwdin's projections, Cu's d orbitals hold 9.86 electrons, and dxy + dx²−y² − (dxz + dyz)/2 − dz² is 0.00, with z along the axis of Vzz. These counts move charge from anions to cations, so they compare only between sites with like neighbours, and to about 0.03 electron. A positive imbalance makes Vzz more positive, but uneven p orbitals, which aren't counted, often outweigh it.", "At Mg1, Mg2 and Pd, a coarser mesh of k-points may change the gradient by up to a quarter, or by 0.04 × 10²¹ V/m² where it is small."]}, "run_times": {"this_property": ["Our DFT code, r²SCAN single point with electric field gradients (6 atoms, 4,056 k-points): 9 s on 16 vCPUs (AMD EPYC).", "Our DFT code, r²SCAN single point with electric field gradients (6 atoms, 2,000 k-points): 18 s on 4 vCPUs (Intel Xeon).", "Our DFT code, r²SCAN single point (6 atoms, 972 k-points): 18 s on 4 vCPUs (Intel Xeon).", "Together these used 4.8 vCPU-minutes."]}}